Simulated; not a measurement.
{"formula": "Ag5Cr2Cl12", "space_group": "C2/m", "property": "magnetic ground state among collinear orders", "method": {"name": "r²SCAN+U (U = 1 eV on Cr)", "program": "dft", "known_error": "On oxides and halides with a U in our tests, it told rightly whether a magnet has a net moment or is an antiferromagnet in 158 of 184, missed measured ordered moments by 0.3 μB on average, and gave an order to 10 of 11 that really have none. Its competing phases and elements may have used any of our builds. Put on one zero, their energies agreed within 0.13 meV per atom in nine of ten, but about one magnetic run in fifty ended in another state."}, "notes": ["The moments are spins alone, and a site's is that within a sphere whose radius is about 0.4 of its atom's shortest bond.", "A label such as Cl1 counts that element's sites, in the structure's order.", "The polarisation is averaged over about 0.1 eV.", "Moments that are too large can reverse the polarisation's sign, as they do in iron."], "caution": "Some of these results are doubtful; see the notes after them.", "values": {"magnetic_order": "ferromagnetic", "kind_of_order_is_decided_in_this_method": false, "net_moment_μB_per_formula_unit": 6.0, "magnetisation_T": 0.16, "site_moments_μB": {"Cr": 2.76, "Cl1": -0.03, "Cl2": -0.04}, "spin_polarisation_at_fermi_level_percent": 0, "list_of_orders": [{"order": "spins opposed in none of the Cr–Cr pairs at 3.53 Å, none at 3.56 Å, none at 7.02 Å and all at 9.16 Å", "energy_meV_per_magnetic_atom": -0.2}, {"order": "parallel spins", "energy_meV_per_magnetic_atom": 0}, {"order": "spins opposed in none of the Cr–Cr pairs at 3.53 Å, none at 3.56 Å, all at 7.02 Å and none at 9.16 Å", "energy_meV_per_magnetic_atom": 0.2}, {"order": "spins opposed in half of the Cr–Cr pairs at 3.53 Å, half at 3.56 Å, none at 7.02 Å and all at 9.16 Å", "energy_meV_per_magnetic_atom": 8.1}, {"order": "spins opposed in all of the Cr–Cr pairs at 3.53 Å, none at 3.56 Å, half at 7.02 Å and none at 9.16 Å", "energy_meV_per_magnetic_atom": 10.5}]}, "structure": {"cell": {"a": 14.042, "b": 7.088, "c": 9.159, "beta": 104.34}, "sites": [["Ag", "2a", 0, 0, 0], ["Ag", "4i", 0.2668, 0, 0.7896], ["Ag", "4i", 0.2958, 0, 0.1293], ["Cr", "4h", 0, 0.2508, 0.5], ["Cl", "4i", 0.0316, 0, 0.3443], ["Cl", "4i", 0.4691, 0, 0.6589], ["Cl", "8j", 0.1323, 0.2454, 0.0397], ["Cl", "8j", 0.1667, 0.2595, 0.627]], "relaxed_in": "r²SCAN+U (U = 1 eV on Cr)", "starting_structure": "a calculated one from the Alexandria database"}, "ground_state": {"method": "r²SCAN+U", "program": "dft", "energy_above_hull_meV_per_atom": 35}, "notes_on_the_results": {"notes": ["By their coarse meshes of k-points, the list's energies can be several meV off.", "The magnetic order is undecided, since the lowest states are too close to rank with confidence. One of them has opposed spins and no net moment, and the values are for another.", "No state is clearly lower than this one, of those found from 18 collinear starts. The list's distances and energies, per Cr, are from rougher runs with fewer k-points, on the structure relaxed from parallel spins. With the full k-points, and relaxed only where that promised a gain, the best other state lies 0.3 meV per Cr lower. That is so slight that parallel spins are shown by convention. The list leaves out further states, from +10.4 up.", "The electrons with a U may settle in several states, and this is the lowest that a search found in this cell.", "The crystal comes out as a metal with its U, which suits insulators: a U favours moments, and an order of charges or orbitals that would open a gap can be missed."]}}